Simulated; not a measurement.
{"formula": "EuYbHg2Bi4", "space_group": "I4mm", "property": "orbital make-up of the electronic states", "method": {"name": "r²SCAN+rVV10, with Löwdin's projections of the states", "program": "our DFT code", "known_error": "In our tests on 61 crystals, our DFT code and VASP agreed within 0.05 eV on a centre and 1 point on a share nine times in ten, but another choice of orbitals often changes a share by 10 to 60% of itself, and typically moves a centre by 0.1 eV, or by 0.3 for an early metal's d and 0.7 for a metal's p."}, "notes": ["Our DFT code projects the states on free atoms' orbitals, made orthogonal by Löwdin's method, and our own script averages over energy, so counts and shares are approximate.", "A shell's centre is the mean energy of the middle 80% of its filled states, over all its element's atoms, and its marks are the means around their 10% and 90% points. Its count includes its share of the bonds, so a formally empty shell has one too.", "Energies are from the Fermi level, and states are counted down to −12 eV, or −17 for Eu 5d, Yb 5d, Hg 5d, Bi 6s and Bi 6p. A shell may have gaps between its marks, so its centre is a mean and needn't be a level. Weight in a distant band can pull a mark far out, and the centre too.", "Densities of states are of both spins, and are converged to about 5%, except beside narrow peaks and in dips. Those at the Fermi level are averaged over about 0.1 eV, so beside a steep edge they take in its tail.", "The rest of the states lies in shells that aren't named, such as most elements' outer s, or in no orbital, as between the atoms. Most metals' empty p shells aren't projected on, so their neighbours' counts and shares take in part of that weight.", "The d shells of Eu and Yb are wide enough to take in part of the neighbours' states, so their weight in the filled states and at the Fermi level can be too high.", "The remaining notes are on the crystal's structure and ground state.", "r²SCAN can make the volume of a compound of divalent Eu 5% too small. r²SCAN binds trivalent Yb too weakly, by about 0.6 eV for each Yb atom beyond its usual error, and divalent YbCl₂ by 0.4, in our tests against measurement."], "caution": "The crystal's structure or ground state is in some doubt; see the notes after the results.", "values": {"filled_shells": {"Eu 5d": {"electrons_per_atom": 1.9, "centre_eV": null, "lower_mark_eV": null, "upper_mark_eV": -0.6}, "Eu 4f": {"electrons_per_atom": 6.9, "centre_eV": -0.55, "lower_mark_eV": -0.7, "upper_mark_eV": -0.4}, "Yb 5d": {"electrons_per_atom": 2.0, "centre_eV": null, "lower_mark_eV": null, "upper_mark_eV": -0.7}, "Yb 4f": {"electrons_per_atom": 13.8, "centre_eV": -0.48, "lower_mark_eV": -0.6, "upper_mark_eV": -0.4}, "Hg 5d": {"electrons_per_atom": 9.9, "centre_eV": -7.63, "lower_mark_eV": -8.0, "upper_mark_eV": -7.2}, "Bi 6s": {"electrons_per_atom": 1.8, "centre_eV": -10.99, "lower_mark_eV": -12.4, "upper_mark_eV": -6.0}, "Bi 6p": {"electrons_per_atom": 3.3, "centre_eV": -2.74, "lower_mark_eV": -6.0, "upper_mark_eV": -0.7}}, "states_at_the_fermi_level_per_eV_per_atom": 0.45, "mean_states_per_eV_per_atom_in_ranges_from_the_fermi_level": {"−1.5 to 0 eV": 2.15, "−0.3 to 0 eV": 0.65, "0 to 0.3 eV": 0.52, "0 to 1.5 eV": 0.43}, "shares_at_the_fermi_level_percent": {"Bi 6p": 46, "Yb 4f": 14, "Eu 4f": 11, "Eu 5d": 7, "Yb 5d": 7, "Bi 6s": 3, "Hg 5d": 1, "the rest": 11}, "states_at_the_fermi_level_per_eV_per_atom_of_its_element": {"Eu 5d": 0.26, "Eu 4f": 0.39, "Yb 5d": 0.26, "Yb 4f": 0.52, "Hg 5d": 0.015, "Bi 6s": 0.025, "Bi 6p": 0.42}}, "structure": {"cell": {"a": 4.781, "c": 19.501}, "sites": [["Eu", "2a", 0, 0, 0], ["Yb", "2a", 0, 0, 0.2508], ["Hg", "4b", 0, 0.5, 0.3729], ["Bi", "2a", 0, 0, 0.4819], ["Bi", "2a", 0, 0, 0.7665], ["Bi", "4b", 0, 0.5, 0.128]], "relaxed_in": "r²SCAN+rVV10", "starting_structure": "a calculated one from the Open Quantum Materials Database"}, "ground_state": {"method": "r²SCAN+rVV10", "program": "our DFT code", "energy_above_hull_meV_per_atom": 16, "magnetic_order": "antiferromagnetic"}, "notes_on_the_results": {"notes": ["Part of Eu 5d lies far down, among the s bands, which pull its lower mark down to −10.9 eV, and can pull its centre too, which comes out at −3.55 eV, so neither is given as a value.", "Part of Yb 5d lies far down, among the s bands, which pull its lower mark down to −11.5 eV, and can pull its centre too, which comes out at −4.38 eV, so neither is given as a value.", "Within 1.5 eV of the Fermi level the density of states, per eV and atom and averaged over about 0.1 eV, is highest (10.07) at −0.50 eV. It stays above half of that from −0.62 to −0.38 eV. Within 1.5 eV of the Fermi level it is lowest (0.20) at +0.45 eV.", "These states are calculated without spin–orbit coupling, which would split Bi 6p, Eu 4f, Hg 5d and Yb 4f.", "The remaining notes are on the crystal's structure and ground state.", "r²SCAN puts europium's and ytterbium's filled 4f states too high, which often closes a gap. In that functional the crystal's electrons nearly fill whole bands, so the real one may well be a semiconductor.", "Spin–orbit coupling takes the ground state's density of states at the Fermi level from 0.45 to 0.59 per eV per atom.", "r²SCAN+rVV10 can choose the wrong magnetic order in a metal."]}, "run_times": {"this_property": ["Our DFT code, r²SCAN+rVV10 single point with density of states (16 atoms, 256 k-points, 1,372-point k-mesh for the density of states, spin-polarised): 44 min on 16 vCPUs (Intel Xeon)."]}}